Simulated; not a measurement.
{"formula": "Mg2SiO4", "space_group": "Cmc2_1", "property": "point defect", "of": {"defect": "N on O's site", "site": ["O", "4a", 0, 0.0061, 0.253]}, "method": {"name": "HSE06 supercell at one k-point, with the atoms held where r²SCAN left them after a search in PBEsol, and corrected for its size", "program": "VASP 6.6.1, with our DFT code for the band gap and the permittivities, and pydefect 0.10.1 for the correction"}, "notes": ["Only the nearest neighbours are listed, so longer bonds may be left out.", "The remaining notes are on the crystal's structure and ground state.", "The gap in r²SCAN is typically 20 to 30% too narrow, by our tests."], "caution": "Some of these results are doubtful; see the notes after them.", "structure": {"cell": {"a": 2.765, "b": 9.376, "c": 9.366}, "sites": [["Mg", "4a", 0, 0.1091, 0], ["Mg", "4a", 0, 0.3613, 0.169], ["Si", "4a", 0, 0.373, 0.8143], ["O", "4a", 0, 0.0061, 0.253], ["O", "4a", 0, 0.2477, 0.361], ["O", "4a", 0, 0.2946, 0.642], ["O", "4a", 0, 0.4548, 0.9776]], "relaxed_in": "r²SCAN", "starting_structure": "a calculated one from the Materials Project"}, "values": {"host_band_gap_eV": 6.74, "stable_charges": null, "transition_levels": [{"charges": "+1/0", "above_valence_band_eV": null, "below_conduction_band_eV": null}, {"charges": "0/-1", "above_valence_band_eV": 2.35, "below_conduction_band_eV": 4.39}]}, "ground_state": {"method": "r²SCAN", "program": "our DFT code", "energy_above_hull_meV_per_atom": 208, "magnetic_order": "none"}, "notes_on_the_results": {"notes": ["Charges from +1 to −1 were calculated, in a supercell of 112 atoms whose images lie 10.9 Å apart. There, at one mean-value k-point, away from Γ, VASP relaxed eleven defect structures with PBEsol, and then, with r²SCAN, the best at each charge that the defect held. A relaxation stops, often at its first step in the second functional, once it is predicted to gain under 4 meV more in the first or 8 meV in the second, and that gain is counted. One that runs out of steps may have up to 50 meV left. The size correction (after Kumagai and Oba) uses a static permittivity of 10.6 to 18.4 by axis. Of three sites it is on the one that is lowest at a charge of −1, by 1.07 and 1.42 eV in PBEsol. Its other charges were started only there, and on another site its levels may differ. Of the four sites that O has, only three were calculated.", "VASP then ran HSE06 on three of the defect's structures and on the perfect cell, with the atoms held. Those are the states that were stable in r²SCAN or might become so, and the hybrid hasn't tested any other charge. The valence-band top is the perfect cell's highest level, moved by r²SCAN's step from its k-point to the true top, and the gap of 6.7 eV is HSE06's by our DFT code.", "The study in r²SCAN has these doubts. At a charge of +1, but for the move of the valence-band top to HSE06's, holes are bound hardly more deeply than in the perfect crystal, if at all, and may lie on the host. So that charge isn't counted. Whether a charge more positive than 0 is stable isn't known, since that turns on an energy that this method can't give. The hybrid ran only on its structures, so a level beside a charge of +1 isn't settled here either.", "As the Fermi level rises through the gap, the defect's charge seems to go from +1 to 0, then −1. (+1/0) isn't settled, and came out 0.16 eV above the valence-band top and 6.59 eV below the conduction-band bottom. (0/−1) lies 2.35 eV above the valence-band top and 4.39 eV below the conduction-band bottom.", "Counting from the valence-band top, the study from r²SCAN's energies, in the same gap, has (+1/0) at 0.59 eV; (0/−1) at 2.54 eV. Not all of that study's levels are settled.", "At a charge of −1, it has 2 Si at 1.82 Å and 4 Mg at 2.07 to 2.39 Å, where O had 2 Si at 1.88 Å and 4 Mg at 2.09 to 2.56 Å. At a charge of 0, with one unpaired electron and 72% of the atoms' spin on one N, it has 2 Si at 1.86 Å and 4 Mg at 2.13 to 2.65 Å, where O had 2 Si at 1.88 Å and 4 Mg at 2.09 to 2.56 Å. At a charge of +1, it has 2 Si at 1.86 Å and 4 Mg at 2.19 to 2.74 Å, where O had 2 Si at 1.88 Å and 4 Mg at 2.09 to 2.56 Å.", "HSE06 often makes so wide a gap too narrow, by a few tenths of an eV or, in the widest, by over 2 eV, so levels may lie further from one edge or both than is given, and one just inside the true gap may be missed.", "The remaining notes are on the crystal's structure and ground state.", "The crystal lies 208 meV per atom above another structure of this formula, a measured one (COD 9014297) in space group Pnma."], "on_the_method": {"known_error": "Only two deep acceptors' levels were checked, which were 0.06 and 0.13 eV deeper than measured."}}, "run_times": {"this_property": ["Our DFT code, r²SCAN single point (14 atoms, 80 k-points): 11 s on 4 vCPUs (AMD EPYC).", "Our DFT code, HSE06 single point with band energies (14 atoms, 40 k-points, bands at 1 k-point): 22 s on 16 vCPUs (AMD EPYC).", "Our DFT code, r²SCAN single point with band energies (14 atoms, 225 k-points, bands at 4 k-points): 17 s on 4 vCPUs (AMD EPYC).", "Our DFT code, r²SCAN DFPT Γ-point phonons, permittivity and Born charges with their ground state (14 atoms, 80 k-points, further k-points of its own for the field's response): 29 s on 16 vCPUs (AMD EPYC).", "pydefect, finite-size charge corrections, 12 runs: 1 to 3 s each on 4 vCPUs (AMD EPYC), summing to 25 s.", "Its runs, timed or not, include those on the perfect crystal, and the semilocal search for the defect's structures."]}}